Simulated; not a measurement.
{"series": "A free film of a compound in the phase monoclinic (P2₁/c) with (011) faces, 8 layers of cations thick, at its crystal's own lattice, with 4 × (H2O taken up) on each face of the cell", "what_changes": "the compound", "about": "These values are gathered from the members' own records, and the series may have further members that aren't given here. A pair of members is compared in the methods that have both. The methods disagree on it if two put it in opposite orders, each by more than any stated margin, and it's otherwise too close to tell if one is within that margin. Signs are counted likewise. A percentage is null where the mean size is within the margin. Agreement between methods doesn't show that they're right.", "quantities": [{"quantity": "the mean surface energy of its two faces, against free H2O at 0 K, in J/m²", "methods_and_checks": ["Single points, in VASP unless another code is named, on r²SCAN+rVV10 structures that the learned potential PET-MAD searched, at 0 K with static nuclei. One-shot HSE06 is HSE06's energy and levels on r²SCAN+rVV10's orbitals, without self-consistency. r²SCAN+rVV10's adsorption energies of water, with no vibrations, against 10 heats measured on oxides' powders: 39% off on average (our mark is 25%), and 10 are too large in size; the changes between them are 59% off (mark 50%), and 26 of 33 go the right way. This missed our marks. r²SCAN+rVV10's adsorption energies of water and ammonia, with no vibrations, against 6 from thermal desorption off single faces of TiO2 and MgO: 24% off on average (our mark is 25%), and 5 are too large in size; the changes between them are 40% off (mark 50%), and 6 of 6 go the right way. This met our marks. r²SCAN+rVV10's surface energies with water, against 7 measured on powders: 62% off on average (our mark is 25%), and 0 are too large in size; the changes between them are 92% off (mark 50%), and 13 of 17 go the right way. This missed our marks. A search with twice the effort, from another seed, found a lower form, by over 0.02 J/m², in 3 of 34 films with an ending or moved ions that keep their phase. The largest gain was 0.09 J/m², or 8% of their mean surface energy. The records give the forms so found, but a film with no such start may have missed as much."], "members": [{"member": "HfO2", "note": "The first empty level of the film lies so near the vacuum's that it may be a state of the vacuum. Some of its molecules are on no cation, and its levels depend on how those are turned, so they aren't compared.", "r²SCAN+rVV10": -0.535, "r²SCAN": -0.539, "PBEsol": -0.607, "LDA": -1.026, "one-shot HSE06": -0.388}, {"member": "ZrO2", "note": "Some of its molecules are on no cation, and its levels depend on how those are turned, so they aren't compared.", "r²SCAN+rVV10": -0.525, "r²SCAN": -0.524, "PBEsol": -0.581, "LDA": -0.985, "one-shot HSE06": -0.379}, {"member": "Hf0.5Zr0.5O2", "note": "Some of its molecules are on no cation, and its levels depend on how those are turned, so they aren't compared.", "r²SCAN+rVV10": -0.531, "r²SCAN": -0.532, "PBEsol": -0.595, "LDA": -1.007, "one-shot HSE06": -0.384}], "agreement": {"margin": 0.02, "all methods": {"on_each_member's_sign": {"agree": 3, "disagree": 0}, "on_each_pair's_order": {"agree": 0, "disagree": 0, "too_close_to_tell": 3}}, "r²SCAN against r²SCAN+rVV10": {"on_each_member's_sign": {"agree": 3, "disagree": 0}, "on_each_pair's_order": {"agree": 0, "disagree": 0, "too_close_to_tell": 3}, "mean_difference": -0.00133, "mean_absolute_difference_as_percent_of_the_mean_size": 0.4, "mean_absolute_difference_in_changes_between_members_as_percent_of_their_mean_size": null}, "PBEsol against r²SCAN+rVV10": {"on_each_member's_sign": {"agree": 3, "disagree": 0}, "on_each_pair's_order": {"agree": 0, "disagree": 0, "too_close_to_tell": 3}, "mean_difference": -0.064, "mean_absolute_difference_as_percent_of_the_mean_size": 12.1, "mean_absolute_difference_in_changes_between_members_as_percent_of_their_mean_size": null}, "LDA against r²SCAN+rVV10": {"on_each_member's_sign": {"agree": 3, "disagree": 0}, "on_each_pair's_order": {"agree": 0, "disagree": 0, "too_close_to_tell": 3}, "mean_difference": -0.476, "mean_absolute_difference_as_percent_of_the_mean_size": 89.7, "mean_absolute_difference_in_changes_between_members_as_percent_of_their_mean_size": null}, "one-shot HSE06 against r²SCAN+rVV10": {"on_each_member's_sign": {"agree": 3, "disagree": 0}, "on_each_pair's_order": {"agree": 0, "disagree": 0, "too_close_to_tell": 3}, "mean_difference": 0.147, "mean_absolute_difference_as_percent_of_the_mean_size": 27.7, "mean_absolute_difference_in_changes_between_members_as_percent_of_their_mean_size": null}}}, {"quantity": "the film's energy over the compound's usual crystal, against free H2O at 0 K, in meV per cation", "methods_and_checks": ["Single points, in VASP unless another code is named, on r²SCAN+rVV10 structures that the learned potential PET-MAD searched, at 0 K with static nuclei. One-shot HSE06 is HSE06's energy and levels on r²SCAN+rVV10's orbitals, without self-consistency. r²SCAN+rVV10's adsorption energies of water, with no vibrations, against 10 heats measured on oxides' powders: 39% off on average (our mark is 25%), and 10 are too large in size; the changes between them are 59% off (mark 50%), and 26 of 33 go the right way. This missed our marks. r²SCAN+rVV10's adsorption energies of water and ammonia, with no vibrations, against 6 from thermal desorption off single faces of TiO2 and MgO: 24% off on average (our mark is 25%), and 5 are too large in size; the changes between them are 40% off (mark 50%), and 6 of 6 go the right way. This met our marks. r²SCAN+rVV10's surface energies with water, against 7 measured on powders: 62% off on average (our mark is 25%), and 0 are too large in size; the changes between them are 92% off (mark 50%), and 13 of 17 go the right way. This missed our marks. A search with twice the effort, from another seed, found a lower form, by over 0.02 J/m², in 3 of 34 films with an ending or moved ions that keep their phase. The largest gain was 0.09 J/m², or 8% of their mean surface energy. The records give the forms so found, but a film with no such start may have missed as much."], "members": [{"member": "HfO2", "note": "The first empty level of the film lies so near the vacuum's that it may be a state of the vacuum. Some of its molecules are on no cation, and its levels depend on how those are turned, so they aren't compared.", "r²SCAN+rVV10": -155.5, "r²SCAN": -156.6, "PBEsol": -176.4, "LDA": -298.4, "one-shot HSE06": -112.9}, {"member": "ZrO2", "note": "Some of its molecules are on no cation, and its levels depend on how those are turned, so they aren't compared.", "r²SCAN+rVV10": -155.5, "r²SCAN": -155.1, "PBEsol": -172.0, "LDA": -291.6, "one-shot HSE06": -112.3}, {"member": "Hf0.5Zr0.5O2", "note": "Some of its molecules are on no cation, and its levels depend on how those are turned, so they aren't compared.", "r²SCAN+rVV10": -155.7, "r²SCAN": -155.9, "PBEsol": -174.4, "LDA": -295.3, "one-shot HSE06": -112.6}], "agreement": {"margin": 3.0, "all methods": {"on_each_member's_sign": {"agree": 3, "disagree": 0}, "on_each_pair's_order": {"agree": 0, "disagree": 0, "too_close_to_tell": 3}}, "r²SCAN against r²SCAN+rVV10": {"on_each_member's_sign": {"agree": 3, "disagree": 0}, "on_each_pair's_order": {"agree": 0, "disagree": 0, "too_close_to_tell": 3}, "mean_difference": -0.3, "mean_absolute_difference_as_percent_of_the_mean_size": 0.4, "mean_absolute_difference_in_changes_between_members_as_percent_of_their_mean_size": null}, "PBEsol against r²SCAN+rVV10": {"on_each_member's_sign": {"agree": 3, "disagree": 0}, "on_each_pair's_order": {"agree": 0, "disagree": 0, "too_close_to_tell": 3}, "mean_difference": -18.7, "mean_absolute_difference_as_percent_of_the_mean_size": 12.0, "mean_absolute_difference_in_changes_between_members_as_percent_of_their_mean_size": null}, "LDA against r²SCAN+rVV10": {"on_each_member's_sign": {"agree": 3, "disagree": 0}, "on_each_pair's_order": {"agree": 0, "disagree": 0, "too_close_to_tell": 3}, "mean_difference": -140.0, "mean_absolute_difference_as_percent_of_the_mean_size": 89.7, "mean_absolute_difference_in_changes_between_members_as_percent_of_their_mean_size": null}, "one-shot HSE06 against r²SCAN+rVV10": {"on_each_member's_sign": {"agree": 3, "disagree": 0}, "on_each_pair's_order": {"agree": 0, "disagree": 0, "too_close_to_tell": 3}, "mean_difference": 43.0, "mean_absolute_difference_as_percent_of_the_mean_size": 27.6, "mean_absolute_difference_in_changes_between_members_as_percent_of_their_mean_size": null}}}, {"quantity": "the energy of the change from the bare film, against free H2O at 0 K, in eV for each (H2O taken up)", "methods_and_checks": ["Single points, in VASP unless another code is named, on r²SCAN+rVV10 structures that the learned potential PET-MAD searched, at 0 K with static nuclei. One-shot HSE06 is HSE06's energy and levels on r²SCAN+rVV10's orbitals, without self-consistency. r²SCAN+rVV10's adsorption energies of water, with no vibrations, against 10 heats measured on oxides' powders: 39% off on average (our mark is 25%), and 10 are too large in size; the changes between them are 59% off (mark 50%), and 26 of 33 go the right way. This missed our marks. r²SCAN+rVV10's adsorption energies of water and ammonia, with no vibrations, against 6 from thermal desorption off single faces of TiO2 and MgO: 24% off on average (our mark is 25%), and 5 are too large in size; the changes between them are 40% off (mark 50%), and 6 of 6 go the right way. This met our marks. r²SCAN+rVV10's surface energies with water, against 7 measured on powders: 62% off on average (our mark is 25%), and 0 are too large in size; the changes between them are 92% off (mark 50%), and 13 of 17 go the right way. This missed our marks. A search with twice the effort, from another seed, found a lower form, by over 0.02 J/m², in 3 of 34 films with an ending or moved ions that keep their phase. The largest gain was 0.09 J/m², or 8% of their mean surface energy. The records give the forms so found, but a film with no such start may have missed as much."], "members": [{"member": "HfO2", "note": "The first empty level of the film lies so near the vacuum's that it may be a state of the vacuum. Some of its molecules are on no cation, and its levels depend on how those are turned, so they aren't compared.", "r²SCAN+rVV10": -1.465, "r²SCAN": -1.332, "PBEsol": -1.303, "LDA": -1.663, "one-shot HSE06": -1.165}, {"member": "ZrO2", "note": "Some of its molecules are on no cation, and its levels depend on how those are turned, so they aren't compared.", "r²SCAN+rVV10": -1.377, "r²SCAN": -1.251, "PBEsol": -1.226, "LDA": -1.583, "one-shot HSE06": -1.104}, {"member": "Hf0.5Zr0.5O2", "note": "Some of its molecules are on no cation, and its levels depend on how those are turned, so they aren't compared.", "r²SCAN+rVV10": -1.419, "r²SCAN": -1.289, "PBEsol": -1.263, "LDA": -1.621, "one-shot HSE06": -1.133}], "agreement": {"margin": 0.03, "all methods": {"on_each_member's_sign": {"agree": 3, "disagree": 0}, "on_each_pair's_order": {"agree": 2, "disagree": 0, "too_close_to_tell": 1}}, "r²SCAN against r²SCAN+rVV10": {"on_each_member's_sign": {"agree": 3, "disagree": 0}, "on_each_pair's_order": {"agree": 3, "disagree": 0}, "mean_difference": 0.13, "mean_absolute_difference_as_percent_of_the_mean_size": 9.1, "mean_absolute_difference_in_changes_between_members_as_percent_of_their_mean_size": 8.0}, "PBEsol against r²SCAN+rVV10": {"on_each_member's_sign": {"agree": 3, "disagree": 0}, "on_each_pair's_order": {"agree": 3, "disagree": 0}, "mean_difference": 0.156, "mean_absolute_difference_as_percent_of_the_mean_size": 11.0, "mean_absolute_difference_in_changes_between_members_as_percent_of_their_mean_size": 12.5}, "LDA against r²SCAN+rVV10": {"on_each_member's_sign": {"agree": 3, "disagree": 0}, "on_each_pair's_order": {"agree": 3, "disagree": 0}, "mean_difference": -0.202, "mean_absolute_difference_as_percent_of_the_mean_size": 14.2, "mean_absolute_difference_in_changes_between_members_as_percent_of_their_mean_size": 9.1}, "one-shot HSE06 against r²SCAN+rVV10": {"on_each_member's_sign": {"agree": 3, "disagree": 0}, "on_each_pair's_order": {"agree": 2, "disagree": 0, "too_close_to_tell": 1}, "mean_difference": 0.286, "mean_absolute_difference_as_percent_of_the_mean_size": 20.2, "mean_absolute_difference_in_changes_between_members_as_percent_of_their_mean_size": 30.7}}}, {"quantity": "the mean surface stress, in N/m", "methods_and_checks": ["Single points, in VASP unless another code is named, on r²SCAN+rVV10 structures that the learned potential PET-MAD searched, at 0 K with static nuclei. One-shot HSE06 is HSE06's energy and levels on r²SCAN+rVV10's orbitals, without self-consistency. It hasn't been checked against measurements. A search with twice the effort, from another seed, found a lower form, by over 0.02 J/m², in 3 of 34 films with an ending or moved ions that keep their phase. The largest gain was 0.09 J/m², or 8% of their mean surface energy. The records give the forms so found, but a film with no such start may have missed as much."], "members": [{"member": "HfO2", "note": "The first empty level of the film lies so near the vacuum's that it may be a state of the vacuum. Some of its molecules are on no cation, and its levels depend on how those are turned, so they aren't compared.", "r²SCAN+rVV10": 0.09}, {"member": "ZrO2", "note": "Some of its molecules are on no cation, and its levels depend on how those are turned, so they aren't compared.", "r²SCAN+rVV10": 0.14}, {"member": "Hf0.5Zr0.5O2", "note": "Some of its molecules are on no cation, and its levels depend on how those are turned, so they aren't compared.", "r²SCAN+rVV10": 0.13}]}]}